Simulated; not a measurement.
{"formula": "Ti3Fe2Cu", "space_group": "P4/mmm", "property": "magnetic moments under pressure", "method": {"name": "r²SCAN, from cells of slightly less and more volume with the shape and atoms relaxed, at 0 K", "program": "dft", "known_error": "In our tests of r²SCAN on three strongly magnetic metals, the net moment's fall with pressure was within 12% of the measured one in two of them, but three times too small in YFe₂, and in 29 crystals whose d ln m/d ln V was 1 or more, another meta-GGA found no magnetic order in half, and typically differed by a factor of two in the rest."}, "notes": ["The remaining notes are on the crystal's structure and ground state.", "r²SCAN puts the magnetic metals Cr, Fe and Co too low in energy beside many of their compounds, so one that has been made can seem unstable, most of all where that element is among its competing phases.", "r²SCAN can give a metal moments that are too large, or that the real one lacks, and can choose the wrong order."], "values": {"log_moment_slope_with_log_volume": 3.66, "hydrostatic_bulk_modulus_GPa": 124}, "structure": {"cell": {"a": 3.017, "c": 9.021}, "sites": [["Ti", "1a", 0, 0, 0], ["Ti", "2g", 0, 0, 0.3233], ["Fe", "2h", 0.5, 0.5, 0.1681], ["Cu", "1d", 0.5, 0.5, 0.5]], "relaxed_in": "r²SCAN", "starting_structure": "a calculated one from the Alexandria database"}, "ground_state": {"method": "r²SCAN", "program": "dft", "energy_above_hull_meV_per_atom": 27, "magnetic_order": "ferrimagnetic"}, "notes_on_the_results": {"notes": ["With 2% less and more volume (steps of 0.02 in ln V), and the shape and atoms relaxed, in the same magnetic order, the pressure changes by +2.59 and −2.36 GPa, which is a bulk modulus of 124 GPa. Each 1% of volume changes a by 0.38% and c by 0.25%.", "The integral of the spin density's size, which is 1.08 μB per atom, changes by −7.27% when squeezed and by +7.38% when stretched, so d ln m/d ln V is 3.66. The net moment changes by −0.073 and +0.056 μB per formula unit."]}, "run_times": {"this_property": ["r²SCAN relaxation in a fixed cell, 7 runs (6 atoms, 1,024 k-points, spin-polarised): from 11 s to 26 s (both of those: 3 steps) on 16 vCPUs, summing to 2.5 min."]}}